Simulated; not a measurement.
{"formula": "LiInTeS4", "space_group": "Imma", "property": "relaxed structure and formation energy", "method": {"name": "r²SCAN", "program": "dft", "known_error": "On compounds other than oxides and halides in our tests, it missed measured formation enthalpies by 0.06 eV per atom and volumes by 1.6% on average. Its competing phases and elements may have used any of our builds. Put on one zero, their energies agreed within 0.13 meV per atom in nine of ten, but about one magnetic run in fifty ended in another state."}, "notes": ["A learned potential took the relaxation's first steps, and DFT finished it. No distortion of lower symmetry was looked for, except any that an order of spins or orbitals brings, so the crystal may be unstable against one.", "The values with spin–orbit coupling rest on a further run, with no atom moved. All the others leave it out.", "The hull is built from a list of measured and predicted phases of these elements, in the same method. Most of those were relaxed by a learned potential and then loosely by DFT, which in a few left the potential's cell as it was.", "A label such as S1 counts that element's sites, in the structure's order.", "Our list of phases has no other structure of this formula, so none was compared."], "caution": "Some of these results are doubtful; see the notes after them.", "values": {"formation_energy_eV_per_atom": -0.599, "energy_above_hull_meV_per_atom": 50, "cohesive_energy_eV_per_atom": 3.18, "band_gap_eV": 0.96, "gap_is_direct": false, "least_direct_gap_eV": 1.43, "density_g_per_cm3": 3.9, "volume_Å3_per_atom": 22.95, "magnetic_order": "none", "formation_energy_with_spin_orbit_eV_per_atom": -0.592, "band_gap_with_spin_orbit_eV": 0.91, "least_direct_gap_with_spin_orbit_eV": 1.38, "dimensions_of_bonding": 3, "is_polar": false, "nearest_neighbours_Å": {"Li–S": 2.44, "In–S": 2.61, "Te–S": 2.68}, "neighbours": {"Li": "4 S (2 at 2.44 and 2 at 2.50 Å) [LiS₄ tetrahedron, angles 101 to 115°]", "In": "6 S (4 at 2.61 and 2 at 2.68 Å) [InS₆ octahedron, angles 87 to 93°]", "Te": "6 S at 2.68 Å [TeS₆ octahedron, angles 86 to 94°]", "S1": "1 Li at 2.44 Å, 2 In at 2.61 Å and 1 Te at 2.68 Å", "S2": "1 Li at 2.50 Å, 1 In at 2.68 Å and 2 Te at 2.68 Å"}, "shortest_distances_of_other_pairs_Å": {"In–In": 3.8}, "lowest_mixture_of_other_formulas": [{"formula": "LiInS2", "space_group": "Pna2_1", "share_of_atoms": 0.571, "formation_energy_eV_per_atom": -1.134, "structure_is_from": "the Materials Project"}, {"formula": "S", "share_of_atoms": 0.286}, {"formula": "Te", "share_of_atoms": 0.143}], "energy_above_that_mixture_meV_per_atom": 50}, "structure": {"cell": {"a": 7.599, "b": 7.692, "c": 10.993}, "sites": [["Li", "4e", 0, 0.25, 0.6373], ["In", "4c", 0.25, 0.25, 0.25], ["Te", "4a", 0, 0, 0], ["S", "8h", 0, 0.0169, 0.2431], ["S", "8i", 0.2457, 0.25, 0.0066]], "relaxed_in": "r²SCAN", "before_relaxation": {"source": "a calculated one from the Alexandria database", "space_group": "Imma", "cell": {"a": 7.66, "b": 7.747, "c": 11.047}, "sites": [["Li", "4e", 0, 0.25, 0.6369], ["In", "4c", 0.25, 0.25, 0.25], ["Te", "4a", 0, 0, 0], ["S", "8h", 0, 0.0171, 0.2431], ["S", "8i", 0.2442, 0.25, 0.0058]]}}, "notes_on_the_results": {"notes": ["Through its 4 S, Li shares corners with 6 In and 6 Te. Through its 6 S, In shares edges with 2 In and 4 Te, and corners with 6 Li. Through its 6 S, Te shares edges with 4 In and 2 Te, and corners with 6 Li.", "The formation energy is relative to bcc Li, tetragonal In, trigonal Te and orthorhombic S₈.", "No moments survive from a start with parallel spins.", "The band gap is indirect, from the zone-boundary point k = (0, 0, 1) to the zone-boundary point k = (0.5, 0, 0.5). The least direct gap lies at the zone-boundary point k = (0.5, 0, 0.5). Here k is in the reciprocal axes of the conventional cell.", "Without spin–orbit coupling, a narrow gap in r²SCAN of a compound of Sb, Te, Hg or Tl can be too wide as well as too narrow."]}, "run_times": {"relaxation_and_ground_state": ["The learned potential PET-MAD, first guess at the structure, which DFT may not use (14 atoms): 13 s on 4 vCPUs (Intel Xeon).", "r²SCAN single point, 3 runs (14 atoms): from 11 s (3×3×3 k-mesh) to 22 s (5×5×5 k-mesh) on 4 vCPUs (Intel Xeon), summing to 48 s.", "r²SCAN relaxation (14 atoms, 3×3×3 k-mesh, 5 steps): 20 s on 4 vCPUs (Intel Xeon).", "r²SCAN single point with band energies (14 atoms, 3×3×3 k-mesh, bands at 59 k-points): 8 s on 16 vCPUs (Intel Xeon).", "r²SCAN single point with band energies (14 atoms, 3×3×3 k-mesh, bands at 46 k-points): 21 s on 4 vCPUs (Intel Xeon).", "r²SCAN+SOC single point with band energies (14 atoms, 3×3×3 k-mesh, bands at 10 k-points): 9 s on 16 vCPUs (Intel Xeon).", "Together these used 11 vCPU-minutes."]}}